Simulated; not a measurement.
{"formula": "Ba6As2PN", "space_group": "P2_1/c", "property": "refractive index and optical absorption", "method": {"name": "r²SCAN+rVV10 by independent particles, moved to HSE06's gap, without excitons, local fields, phonons or spin–orbit coupling", "program": "dft", "known_error": "In our tests on 54 crystals with direct gaps over 1.2 eV, it missed the refractive index measured below the gap by 3% on average, while Abbe numbers were about a quarter too high, and absorption near the edge was often only half the measured."}, "notes": ["The onsets share the error of HSE06's gap. In our tests on 150 semiconductors to which it gave 1 to 4 eV, HSE06 missed the measured gap by 0.3 eV on average, and was up to about 1 eV too narrow in ionic ones."], "caution": "Some of these results are doubtful; see the notes after them.", "structure": {"cell": {"a": 7.675, "b": 8.227, "c": 13.433, "beta": 124.48}, "sites": [["Ba", "4e", 0.1498, 0.0526, 0.2667], ["Ba", "4e", 0.2643, 0.6768, 0.0571], ["Ba", "4e", 0.3901, 0.205, 0.0634], ["As", "4e", 0.2749, 0.0733, 0.75], ["P", "2a", 0, 0, 0], ["N", "2d", 0.5, 0, 0.5]], "relaxed_in": "r²SCAN+rVV10", "starting_structure": "a calculated one from the Alexandria database"}, "values": {"refractive_index_at_long_wavelengths": 2.76, "electronic_permittivity": 7.64, "refractive_index_at_589_nm": 3.55, "refractive_index_at_589_nm_by_polarisation": {"at 3° from a": 3.45, "nearly perpendicular to the ab plane": 3.51, "along b": 3.69}, "birefringence_at_long_wavelengths": 0.095, "birefringence_at_589_nm": 0.24, "abbe_number": null, "onset_of_direct_absorption_at_1_per_μm_eV": 1.79, "onset_above_band_gap_eV": 0.55, "onset_of_direct_absorption_at_10_per_μm_eV": 2.21, "direct_absorption_at_589_nm_per_μm": 5.5, "efficiency_of_an_ideal_solar_cell_0.5_μm_thick_by_direct_absorption_percent": 21.9}, "ground_state": {"method": "r²SCAN+rVV10", "program": "dft", "energy_above_hull_meV_per_atom": 54, "magnetic_order": "none"}, "notes_on_the_results": {"notes": ["Every transition is moved up by 0.42 eV, which makes the least direct gap 1.24 eV, as in HSE06. That is also its band gap.", "The transition across r²SCAN+rVV10's least direct gap, at Γ, is weak: its Kane energy 2|p|²/m is 0.11 eV, as a mean over polarisations. The first transition at that point whose mean Kane energy is 1 eV or more lies 0.88 eV higher.", "Direct absorption that is under 1 per μm, but can still matter in a thick piece, begins at the least direct gap of 1.24 eV.", "Some polarisation reaches 1 per μm at 1.56 eV, and at 1.87 eV all of them do, a spread of 0.30 eV. The first polarisation lies along b and the last nearly perpendicular to the ab plane, 90° apart.", "Up to 8 eV, the mean ε₂, smoothed by 0.1 eV, has a peak of 11 at 3.1 eV.", "Light of 589 nm lies above the direct gap, so the index there is the real part of a complex one, which we haven't tested and which can change fast with the wavelength. The mean index rises by 0.3453 from 656 to 486 nm, for an Abbe number of 7.4, which doesn't count, since the crystal absorbs at or near those wavelengths.", "Sunlight (AM1.5G) offers 38.2 mA/cm² above the band gap of 1.24 eV, of which a film 500 nm thick on a mirror, with no reflection at its front, absorbs 25.5. With only the radiative loss of a perfect absorber with that gap, a film's efficiency would be 21.9%.", "The remaining notes are on the crystal's structure and ground state.", "At its size, the gap in r²SCAN+rVV10 is typically 20 to 40% too narrow, by our tests, and can be under half the real one."]}, "run_times": {"this_property": ["HSE06 single point with band energies (20 atoms, 18 k-points, bands at 5 k-points): 35 s on 32 vCPUs (AMD EPYC).", "r²SCAN+rVV10 single point with independent-particle optics (20 atoms, 60 k-points, 279 bands, k·p interpolation between the k-points): 72 s on 16 vCPUs (AMD EPYC).", "r²SCAN+rVV10 single point with independent-particle optics (20 atoms, 60 k-points, 1 k-point for the optics, 94 empty bands): 53 s on 16 vCPUs (AMD EPYC).", "Together these used 52 vCPU-minutes."]}}